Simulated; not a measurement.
{"formula": "NbSeCl", "space_group": "R3m", "property": "effective masses", "method": {"name": "r²SCAN+rVV10 without spin–orbit coupling or phonons, as the bare bands' conductivity masses, averaged over each edge's carriers at 300 K", "program": "The DFT code and BoltzTraP2 26.3.1", "known_error": "In our tests against HSE06 with spin–orbit coupling, r²SCAN's mean masses were 8% off for the electrons of 12 semiconductors and 13% off for the holes of nine, which were mostly too light."}, "notes": ["A carrier's mass is the harmonic mean over directions.", "The distance to the next band is the least at one k-point, among the states within 0.1 eV of the edge.", "Coordinates of k are in the reciprocal axes of the conventional cell."], "caution": "The crystal's structure or ground state is in some doubt; see the notes after the results.", "structure": {"cell": {"a": 3.338, "c": 19.536}, "sites": [["Nb", "3a", 0, 0, 0], ["Se", "3a", 0, 0, 0.2465], ["Cl", "3a", 0, 0, 0.4177]], "relaxed_in": "r²SCAN+rVV10", "starting_structure": "a calculated one from the Alexandria database"}, "values": {"electron_mass_mₑ": 0.78, "electron_masses_by_direction_mₑ": {"in the ab plane": 0.84, "along c": 0.68}, "electron_density_of_states_mass_mₑ": 2.5, "effective_density_of_conduction_states_at_300_K_per_cm3": 1e+20, "conduction_bottom_at": "near k = (0.15, 0.15, 0)", "distance_to_the_next_conduction_band_eV": 0.5, "hole_mass_mₑ": 1.2, "hole_masses_by_direction_mₑ": {"in the ab plane": 1.2, "along c": 1.1}, "hole_density_of_states_mass_mₑ": 1.2, "effective_density_of_valence_states_at_300_K_per_cm3": 3.2e+19, "valence_top_at": "zone-boundary point k = (0, 0, 1.5)", "distance_to_the_next_valence_band_eV": 1.64}, "ground_state": {"method": "r²SCAN+rVV10", "program": "dft", "energy_above_hull_meV_per_atom": 21, "magnetic_order": "none"}, "notes_on_the_results": {"notes": ["The conduction band comes within 0.02 eV of its bottom at a point near k = (0.15, 0.15, 0) too.", "The remaining notes are on the crystal's structure and ground state.", "The crystal's relaxation began in space group Cm with 3 atoms in the primitive cell, and ended within 0.03 Å of the higher symmetry of space group R3m.", "At its size, the gap in r²SCAN+rVV10 is typically 20 to 40% too narrow, by our tests, and can be under half the real one."]}, "run_times": {"this_property": ["r²SCAN+rVV10 single point with band energies, 6 runs (3 atoms, 147 k-points): from 8 s (bands at 1 k-point) to 16 s (bands at 320 k-points) on 4 vCPUs (Intel Xeon), summing to 70 s.", "BoltzTraP2, band interpolation and Boltzmann transport (3 atoms, 3 bands, 738 irreducible k-points): 18 s on 4 vCPUs (AMD EPYC).", "Together these used 5.9 vCPU-minutes."]}}